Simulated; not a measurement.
{"formula": "Fe2NiAuN", "space_group": "P4/mmm", "property": "magnetocrystalline anisotropy and orbital moments", "method": {"name": "r²SCAN with spin–orbit coupling, in the projected form, by second variation, summed by tetrahedra, without the spins' canting", "program": "dft", "known_error": "On 20 ferromagnetic metals in our tests, given their measured structures and orders, it had the measured easy direction for 16 and the anisotropy constant within a factor of two for 10, but another order can reverse its sign. r²SCAN has no unique form for spins that can tilt. On 60 random magnets with small cells, in the DFT code but with smearing, older PAW data and coarser k-meshes, the spin–orbit part in its multicollinear form, which we trust less, differed from the projected form's by a median of 21%, and had the other sign for 6."}, "notes": ["In the calculated order, spins are opposed in half of the Fe–Fe pairs at 2.75 Å and in all at 3.86 Å. The real crystal's pattern can be another.", "With so heavy an element, second variation can be a third off a self-consistent result.", "The anisotropy is for 0 K, and includes the dipolar energy. We haven't tested the orbital moments against measurements.", "The remaining notes are on the crystal's structure and ground state.", "r²SCAN can give a metal moments that are too large, or that the real one lacks, and can choose the wrong order."], "caution": "The crystal's structure or ground state is in some doubt; see the notes after the results.", "structure": {"cell": {"a": 3.892, "c": 3.858}, "sites": [["Fe", "2e", 0, 0.5, 0.5], ["Ni", "1a", 0, 0, 0], ["Au", "1c", 0.5, 0.5, 0], ["N", "1b", 0, 0, 0.5]], "relaxed_in": "r²SCAN", "starting_structure": "a calculated one from the Alexandria database"}, "values": {"anisotropy_constant_MJ_per_m3": 3.47, "anisotropy_energy_meV_per_magnetic_atom": 0.63, "easy_axis": "[1 −1 0]", "hard_axis": "[110]", "direction_is_clear_of_the_k_point_error": true, "orbital_moments_μB": {"spins along [1 −1 0]": {"Fe": 0.019}, "spins along c": {"Fe": 0.032}}}, "ground_state": {"method": "r²SCAN", "program": "dft", "energy_above_hull_meV_per_atom": 5, "magnetic_order": "antiferromagnetic"}, "notes_on_the_results": {"notes": ["Spin–orbit coupling is added to the collinear state by second variation. In r²SCAN the spin moments within atomic spheres are Fe ±2.72 μB.", "The easiest direction is [1 −1 0]. Spins along c cost 0.63 meV per magnetic atom more, and along [110], the hardest, 0.75. The barrier between the first two is K = 3.47 MJ/m³, to within about 0.14 from the k-points and how they are summed. The order has less symmetry than the crystal, and these directions are for one of its domains.", "In meV per magnetic atom, the energy along c less that along [1 −1 0] is made of +0.52 from spin–orbit coupling in second variation with smearing, +0.05 from removing the smearing and +0.06 from the dipolar fields between the atoms (without a sample's shape). Half the change in each element's spin–orbit energy is Fe −0.25, Ni +0.13, Au +0.63, N +0.00. That splits what two elements cause together equally between them, and would add up to the first part if second order were exact.", "Orbital moments are means over a site's atoms, projected on orthogonalised (Löwdin) atomic orbitals, in second variation, and positive where parallel to the atom's spin.", "The dipolar part is summed over the spin density of the run without spin–orbit coupling. It leaves out each atom's field on itself, taking an atom to be all the points that lie nearest to it. With touching spheres as the atoms, it would be +0.05 meV per magnetic atom, in place of +0.06.", "In its projected form, r²SCAN sees the spin density only along the direction that is being tested, so a tilt of the spins away from that direction has no exchange field. Symmetry lets the spins cant when they lie along some of these directions. The projected form leaves out the energy of that canting, which can exceed the whole anisotropy, and reverse its sign.", "The finest k-mesh has 2,744 points. The directions' energies are summed on it by tetrahedra, which have no smearing but converge more slowly with the k-mesh. The density, the spin and orbital moments and the elements' shares have a Gaussian smearing of 0.1 eV. The PAW data and the cutoff, of 561 eV, are the defaults of the DFT code.", "The remaining notes are on the crystal's structure and ground state.", "In its magnetic order, a distortion strains the crystal by up to 2.7%, which is averaged out in the structure that is given."]}, "run_times": {"this_property": ["r²SCAN single point (10 atoms, 7×7×7 k-mesh, spin-polarised): 35 s on 4 vCPUs (Intel Xeon).", "NumPy and SciPy, dipolar sum over the spin density: 8 s on 4 vCPUs (Intel Xeon).", "r²SCAN single point with force-theorem magnetic anisotropy, continued from the converged state (10 atoms, 7×7×7 k-mesh, 14×14×14 k-mesh for the non-self-consistent bands, spin-polarised): 5.6 min on 4 vCPUs (Intel Xeon).", "Together these used 25 vCPU-minutes."]}}